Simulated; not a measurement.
{"material": "A free film of tetragonal (P4₂/nmc) ZrO2 with (112) faces, 8 layers of cations thick, at its crystal's own lattice, with 1 × (O replaced by 2 F) on each face of the cell", "series": ["A free film of tetragonal (P4₂/nmc) ZrO2 with (112) faces, 8 layers of cations thick, at its crystal's own lattice, with both faces ended alike. What changes is the ending.", "A free film of a compound in the phase tetragonal (P4₂/nmc) with (112) faces, 8 layers of cations thick, at its crystal's own lattice, with 1 × (O replaced by 2 F) on each face of the cell. What changes is the compound.", "A free film of ZrO2 with faces that come from the fluorite cube's {110}, 8 layers of cations thick, at its crystal's own lattice, with 1 × (O replaced by 2 F) on each face of the cell. What changes is the phase and its face.", "A free film of tetragonal (P4₂/nmc) ZrO2 with (112) faces, 8 layers of cations thick, at its crystal's own lattice, with n × (O replaced by 2 F) on each face of the cell. What changes is the number n."], "method": "Plane-wave PAW DFT in VASP 6.6.1, with static nuclei and a 600 eV cutoff, on a neutral periodic film of Zr16O30F4 with 14 Å of vacuum and a dipole correction. It was cut from the crystal's r²SCAN+rVV10 structure (indexed on a cell of 3.595, 3.595 and 5.204 Å at 90.0°, 90.0° and 90.0°), with a face of 5.084 × 7.275 Å at 90.0°. Energies are on a 2×1 k-mesh that is shifted off Γ. Levels are on a 2×2 one with Γ, which can miss a band's edge, and so are HSE06's energies, as differences from r²SCAN+rVV10's. One-shot HSE06 is HSE06's energy and levels on r²SCAN+rVV10's orbitals, without self-consistency. There is no vibrational energy, substrate or electrode. The learned potential PET-MAD, with an electrostatic term of ours, relaxed 429 arrangements of a face on 1 cut of the crystal, with the inside held, and then 46 whole films. With its steps, r²SCAN+rVV10 relaxed 3 structures, and this is the lowest that keeps the phase. The others ended +0.00 and -0.54 eV from it. No larger cell was searched, and no other phase unless the film fell into it. Every atom was free, with no symmetry. The other functionals' values are single points on that structure and on its crystal's. By our own marks, a film keeps its phase if at most a twentieth of its middle layers' bonds break, as few are new, and as vectors they lie within 0.3 Å of the crystal's on average, and keep 40% of the differences between their lengths. A bond that moves by over 1.2 Å counts as broken.", "known_errors": ["We have no measured energy for this sort of ending.", "The crystals' ionisation energies in HSE06, one-shot or self-consistent, against 9 from photoemission on oxides and GaN: 7% off on average (our mark is 10%), and 3 are too large in size; the changes between them are 71% off (mark 50%), and 24 of 27 go the right way. This missed our marks.", "A search with twice the effort, from another seed, found a lower form, by over 0.02 J/m², in 3 of 34 films with an ending or moved ions that keep their phase. The largest gain was 0.09 J/m², or 8% of their mean surface energy.", "The records give the forms so found, but a film with no such start may have missed as much.", "In PBEsol, Quantum ESPRESSO's energies for each area differ from VASP's by 1.1% on average, in 82 of our bare films.", "On average over the 319 of our bare ZrO2 films that had both, one-shot HSE06 differs from self-consistent HSE06 by 0.2% in the energy for each area, +0.05 eV (+0.6%) in the ionisation energy and +0.12 eV (+2.4%) in the gap."], "doubts": ["Some of these results are doubtful; see the notes after them."], "thickness_at_the_crystal's_density_nm": 1.45, "r²SCAN+rVV10_phase": "Of the 96 bonds that its middle has as cut, it has broken 2, and it has made 0 new. As vectors they lie 0.17 Å from the crystal's, and have 98% of the differences between their lengths. The coordination there is 6.6. So it keeps its phase. It is only metastable, as another film that was found lies 0.54 eV a cell (33 meV per cation) lower in r²SCAN+rVV10, at the same lattice. Of the 96 bonds that that one's middle has as cut, it has broken 12, and it has made 0 new. As vectors they lie 0.49 Å from the crystal's, and have 120% of the differences between their lengths. The coordination there is 6.7. So it has left its phase, as it was cut. Of the compound's crystals that we calculated, each turned and strained to fit, the nearest to its middle is polar orthorhombic (Pca2₁), with the atoms a root-mean-square 0.09 Å off, and the next is non-polar orthorhombic (Pbcn), at 0.35 Å.", "energies": {"about": "The film's energy over that of its crystal and the gases, for the area of its two faces, so it's their mean. The cell takes up 4 HF and gives off 2 H2O, as free molecules at 0 K.", "surface_energy_J_per_m2": {"r²SCAN+rVV10": 0.537, "r²SCAN": 0.307, "PBEsol": 0.309, "LDA": 0.485, "one-shot HSE06": 0.223, "HSE06": 0.223, "spread_as_percent_of_the_main_value": 58}, "the_compound's_usual_phase": "monoclinic (P2₁/c)", "the_film's_energy_over_that_phase's_crystal_and_the_gases_meV_per_cation": {"r²SCAN+rVV10": 215.8, "r²SCAN": 168.3, "PBEsol": 167.8, "LDA": 194.6, "one-shot HSE06": 161.0, "HSE06": 159.7}, "its_own_crystal's_part_of_that_meV_per_cation": {"r²SCAN+rVV10": 60.9, "r²SCAN": 79.8, "PBEsol": 78.7, "LDA": 54.7, "one-shot HSE06": 96.6, "HSE06": 95.3}, "coverage": "2.70 × (O replaced by 2 F) per nm²", "energy_of_the_change_from_the_bare_film_eV": {"for": "each (O replaced by 2 F)", "r²SCAN+rVV10": -3.167, "r²SCAN": -3.114, "PBEsol": -2.899, "LDA": -3.12, "one-shot HSE06": -3.023, "HSE06": -3.028, "methods_agree_on_the_sign": "yes"}}, "r²SCAN+rVV10_stress": {"about": "The film's stress beyond its crystal's, as the mean of its two faces. It's positive where a face would shrink, and x is along the cell's first axis.", "surface_stress_N_per_m": {"xx": -1.32, "yy": 3.18, "xy": -0.64}}, "levels_eV": {"the_top's_vacuum_over_the_bottom's": {"r²SCAN+rVV10": -0.01, "r²SCAN": -0.01, "PBEsol": -0.01, "LDA": -0.01, "HSE06": -0.01}, "about_the_edges": "Against the vacuum beside each face. The film's own edges are its last filled and first empty levels, wherever in the film they lie. The crystal's edges are those of the bulk, placed by the mean potential at the middle layers' cations, so they leave out surface states and confinement.", "the_film's_own_edges": {"r²SCAN+rVV10": {"top": {"ionisation_energy": 8.42, "electron_affinity": 3.99}, "bottom": {"ionisation_energy": 8.43, "electron_affinity": 4.0}, "gap": 4.43}, "one-shot HSE06": {"top": {"ionisation_energy": 9.17, "electron_affinity": 3.49}, "bottom": {"ionisation_energy": 9.18, "electron_affinity": 3.51}, "gap": 5.68}, "HSE06": {"top": {"ionisation_energy": 9.22, "electron_affinity": 3.66}, "bottom": {"ionisation_energy": 9.23, "electron_affinity": 3.67}, "gap": 5.56}}, "the_crystal's_edges": {"r²SCAN+rVV10": {"top": {"ionisation_energy": 8.79, "electron_affinity": 4.21}, "bottom": {"ionisation_energy": 8.8, "electron_affinity": 4.22}, "gap": 4.58}, "one-shot HSE06": {"top": {"ionisation_energy": 9.51, "electron_affinity": 3.72}, "bottom": {"ionisation_energy": 9.52, "electron_affinity": 3.73}, "gap": 5.8}, "HSE06": {"top": {"ionisation_energy": 9.59, "electron_affinity": 3.89}, "bottom": {"ionisation_energy": 9.6, "electron_affinity": 3.9}, "gap": 5.7}}, "change_in_the_crystal's_ionisation_energy_from_the_bare_film_as_the_faces'_mean": {"r²SCAN+rVV10": 1.71, "one-shot HSE06": 1.7, "HSE06": 1.81, "methods_agree_on_the_sign": "yes"}}, "r²SCAN+rVV10_structure": {"about": "Coordinations are Hoppe's effective ones, with their weighted bond lengths. An anion's charge is Bader's, with its hydrogens'. A face's anions are those down to 1.2 Å under its outer layer of cations.", "space_group_within_0.05_A": "P-1", "its_cut_leaves_two_like_faces": true, "the_crystal": {"coordination": 6.7, "bond_A": 2.156, "bader_charge_e": 2.69, "anions": ["8 O on 4 cations at 2.23 Å, -1.34 e"]}, "layers_of_cations_from_the_top": {"coordination": [5.6, 6.1, 6.8, 6.4, 6.4, 6.8, 6.1, 5.6], "bond_A": [2.078, 2.124, 2.165, 2.146, 2.146, 2.165, 2.124, 2.078], "bader_charge_e": [2.69, 2.67, 2.69, 2.68, 2.68, 2.69, 2.67, 2.69]}, "spacings_between_them_A": [1.63, 1.927, 1.795, 1.837, 1.796, 1.927, 1.631], "their_changes_from_the_crystal's_percent": [-10.3, 6.0, -1.3, 1.0, -1.2, 6.0, -10.3], "each_face's_anions_and_any_foreign_ones_inside": {"top": ["2 F on 1 cation at 1.94 Å, -0.72 e", "3 O on 3 cations at 2.11 Å, -1.30 e"], "bottom": ["2 F on 1 cation at 1.94 Å, -0.72 e", "3 O on 3 cations at 2.11 Å, -1.30 e"]}, "cell_A": [[5.084, 0.0, 0.0], [0.0, 7.275, 0.0], [0.0, 0.0, 30.4]], "fractional_positions": {"F": "0.0432 0.3572 0.7695; 0.2409 0.7015 0.7333; 0.2595 0.1817 0.2666; 0.4589 0.5262 0.2305", "O": "0.7238 0.0797 0.7148; 0.2023 0.0727 0.7040; 0.7707 0.5761 0.7008; 0.2452 0.3768 0.6627; 0.2205 0.7953 0.6486; 0.7191 0.8584 0.6477; 0.7383 0.3000 0.6442; 0.2769 0.1064 0.5980; 0.7766 0.5899 0.5960; 0.2733 0.5463 0.5850; 0.7970 0.0602 0.5781; 0.2674 0.8446 0.5370; 0.7554 0.3498 0.5355; 0.7629 0.7900 0.5249; 0.2520 0.2936 0.5244; 0.2473 0.5901 0.4757; 0.7370 0.0934 0.4752; 0.7437 0.5337 0.4646; 0.2324 0.0390 0.4631; 0.7023 0.8233 0.4220; 0.2257 0.3374 0.4151; 0.7223 0.2937 0.4041; 0.2225 0.7772 0.4021; 0.7610 0.5834 0.3559; 0.7807 0.0250 0.3524; 0.2791 0.0883 0.3514; 0.2540 0.5067 0.3374; 0.7289 0.3073 0.2993; 0.2974 0.8107 0.2960; 0.7759 0.8037 0.2853", "Zr": "0.9596 0.3111 0.7095; 0.9614 0.8427 0.7032; 0.4736 0.0854 0.6574; 0.5176 0.5809 0.6481; 0.0021 0.3243 0.5897; 0.0065 0.8248 0.5889; 0.5089 0.0724 0.5316; 0.5020 0.5713 0.5289; 0.9974 0.3125 0.4712; 0.9907 0.8115 0.4685; 0.4930 0.0585 0.4111; 0.4972 0.5591 0.4104; 0.9817 0.3027 0.3521; 0.0260 0.7978 0.3427; 0.5384 0.0407 0.2969; 0.5401 0.5723 0.2906"}}, "notes_on_the_results": {"doubts": ["Any faces with which it leaves its phase are passed over, so its faces needn't be those that it has at other thicknesses.", "The bare film that its change counts from is only metastable, 0.11 J/m² over one that has left the phase, in r²SCAN+rVV10.", "No barrier towards the lower film was calculated, so this one may only rest on a shoulder on the way there."]}, "run_times": ["a crystal's r²SCAN+rVV10 relaxation in VASP, with steps from PET-MAD, 10 runs (12 to 24 atoms): 274 to 1,537 s each on 16 vCPUs (AMD EPYC, Intel Xeon).", "a search of the faces with the learned potential PET-MAD, 5 runs (48 to 50 atoms): 166 to 364 s each on 16 vCPUs (AMD EPYC, Intel Xeon).", "a film's r²SCAN+rVV10 relaxation in VASP, with steps from PET-MAD, 7 runs (48 to 50 atoms): 267 to 1,583 s each on 16 vCPUs (AMD EPYC, Intel Xeon).", "relaxations with the learned potential PET-MAD, 3 runs (48 to 50 atoms): 38 to 134 s each on 8 vCPUs (AMD EPYC, Intel Xeon).", "a film's single points in VASP, in r²SCAN+rVV10, r²SCAN, PBEsol and the LDA, with Bader's charges by critic2, 2 runs (48 to 50 atoms): 690 to 713 s each on 16 vCPUs (AMD EPYC, Intel Xeon).", "a film's one-shot HSE06 single point in VASP, after one in r²SCAN+rVV10, 2 runs (48 to 50 atoms): 776 to 1,156 s each on 16 vCPUs (AMD EPYC, Intel Xeon).", "a film's HSE06 single point in VASP, after one in r²SCAN+rVV10, 2 runs (48 to 50 atoms): 4,125 to 6,717 s each on 32 vCPUs (AMD EPYC, Intel Xeon).", "a crystal's single points in VASP, in r²SCAN+rVV10, r²SCAN, PBEsol and the LDA, with Bader's charges by critic2 (12 atoms): 152 s on 8 vCPUs (Intel Xeon).", "a crystal's one-shot HSE06 single point in VASP, after one in r²SCAN+rVV10, 3 runs (12 atoms): 183 to 213 s each on 8 vCPUs (AMD EPYC).", "a crystal's HSE06 single point in VASP, after one in r²SCAN+rVV10, 3 runs (12 atoms): 835 to 1,148 s each on 32 vCPUs (AMD EPYC).", "a crystal's single points in VASP, in r²SCAN+rVV10, r²SCAN, PBEsol and the LDA, with Bader's charges by critic2, 2 runs (12 atoms): 155 to 179 s each on 16 vCPUs (AMD EPYC).", "a crystal's r²SCAN+rVV10 relaxation in VASP, with steps from PET-MAD, 2 runs (12 atoms): 330 to 446 s each on 8 vCPUs (Intel Xeon).", "a molecule's r²SCAN+rVV10 relaxation in VASP, and its single points in the other functionals, 2 runs (2 to 3 atoms): 457 to 496 s each on 16 vCPUs (AMD EPYC)."]}